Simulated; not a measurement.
{"property": "formation energy and charge levels of a defect in a 2D semiconductor or insulator", "host": "monolayer GaSe (GaSe type)", "formula": "GaSe", "defect": "the atoms of CH on a site of Se", "symbol": "CH_Se", "series": ["Groups on a site of Se, in monolayer GaSe, with what is put in changing", "Monolayers with CH on the site of an anion, with the host changing"], "method": "Plane-wave PAW DFT in our DFT code, on a free-standing monolayer that repeats only in its plane, with no symmetry and no vibrations. r²SCAN+rVV10 made 84 rough relaxations in a cell of 48 sites at one k-point, from different sites, remade bonds, random moves and net spins, and from the lowest neutral shapes among 120 relaxations in the learned potential PET-MAD and in another. r²SCAN+rVV10 relaxed the lowest few at each charge in the main cell of 144 sites at Γ, and HSE06, which has no dispersion here, relaxed the lowest few of those, and each charge's shape at the next. r²SCAN+rVV10 also tried HSE06's lowest. rev-vdW-DF2 relaxed only r²SCAN+rVV10's lowest, or failing that HSE06's. Each of these three functionals has its own lattice, which is held. Forces were brought under 0.025 eV/Å. The charges from −2 to +2 were tried. The screened hybrid is a single point on HSE06's structure. It is r²SCAN with a share of exact exchange that follows the sheet's calculated screening, from 13% at short range to 100% at long range. Spin–orbit coupling is only in the values that name it, which are single points with any moment along the normal. Each listed charge's lowest state in the main cell was tested by our DFT code's search for lower electronic states. A charged cell is corrected to a lone defect by our own form of the dielectric-slab correction (after Komsa and others, Phys. Rev. X 4, 031044), with r²SCAN+rVV10's static polarisabilities and the far atoms' potentials. The large cell has 256 sites.", "lab_check_and_known_error": "This kind missed its lab check for levels, sites and ionisation energies, and passed it for the type of doping. The levels were measured by tunnelling in Mo and W dichalcogenides on substrates, while these sheets are free, and are themselves uncertain by 0.1 to 0.35 eV. With spin–orbit shifts added, HSE06's one-electron levels missed 21 measured depths by 0.30 eV on average (14% of the gap, against a mark of 10%), mostly by being shallower, and ordered 87% of clearly different pairs rightly. Its charge transition levels missed 12 by 0.29 eV (15%), the screened hybrid's by 0.27 (14%), and both ordered only 55% rightly. HSE06 had the measured type of doping in 24 of 26 cases, and the site, shape or spin in 10 of 14, some of them measured on thicker crystals, and two hosts' ionisation energies missed by 3% on average. Before doubtful measurements were set aside those were 25 of 29, 10 of 15 and, for three hosts, 6%. No formation energy was checked against a measurement. In r²SCAN+rVV10, and mostly in Mo and W dichalcogenides, a cell about twice as large moved formation energies and levels by 0.02 eV on average (under 1% of the mean energy or gap), though a shallow carrier's can move by 0.2. In that functional VASP repeated 49 formation energies to 0.02 eV on average (0.7% of their mean size), and 99 levels to under 0.01 eV (0.3% of the gap). In 59 cases from across this kind, a search with three times the starts found an HSE06 state that was over 0.1 eV lower (4% of a typical gap) at 10 of 195 charges, by up to 0.85 eV, though at none in a Mo or W dichalcogenide.", "definitions": "A defect counts as named while its guests stay near their sites and no other atom leaves its own by most of a bond. Other defects of the same atoms, such as swaps, weren't searched in full. Charge transition levels are thermodynamic, between the lowest shapes and spins found at each charge, and include the weakly screened energy of charging a sheet in vacuum. Of the band gaps, only the screened hybrid's and G₀W₀'s have that energy too, so a level just beyond another method's edge (a negative depth) can be inside a free sheet's gap. The screened hybrid's depths can be a few tenths of an eV too large, as its gap is mostly wider than G₀W₀'s and lacks spin–orbit coupling. A substrate or a dielectric would narrow the gap, and make donors and acceptors shallower. A carrier spreads over the cell if its mean weight on the outer half of the atoms is over 60% of that on all. A charge that is only such a carrier isn't counted, and a method that doesn't hold a charge has no value for its levels. A defect that is positive at mid-gap acts as a donor, and one that is negative as an acceptor, while a neutral one may still be a deep trap. There two charges are given where a level lies within 0.1 eV, and a neutral defect's spread carrier counts as given up. The screening length is 2π times the in-plane polarisability. One-electron levels are Kohn–Sham eigenvalues above that method's valence band, aligned by the far atoms with no charge correction. They're among the ten bands on either side of the last filled one, less those that spread over the cell. Without spin or spin–orbit coupling each holds two electrons. HSE06's solid reservoirs have r²SCAN+rVV10's cells, which are scaled to its own minimum unless they hold layers, chains or molecules. In a limit that is rich in one of the host's elements, the monolayer sets the other's, and no further compound is considered. A method in which the monolayer is unstable against its elements has no such limits. Heights count from the bent sheet, and nearest atoms are in Å from the defect's middle, with z along the normal. Moments are Hirshfeld's. A small v is a vacancy.", "notes": ["In HSE06 the level to the charge +2 lies well inside the valence band, and isn't listed.", "At the charge -2, r²SCAN+rVV10 didn't hold a further electron at the defect."], "host_values": {"lattice_constants_Å": {"HSE06": [3.776], "r²SCAN+rVV10": [3.751], "rev-vdW-DF2": [3.793]}, "bonds_in_HSE06_Å": {"Ga–Ga": [2.46], "Ga–Se": [2.47]}, "band_gap_eV": {"HSE06": 2.85, "screened hybrid": 3.74, "r²SCAN+rVV10": 2.59, "rev-vdW-DF2": 1.86, "r²SCAN+rVV10 with spin–orbit coupling": 2.57, "G₀W₀ from r²SCAN, on HSE06's structure": 3.68}, "valence_band_from_the_vacuum_eV": {"HSE06": -6.31, "screened hybrid": -6.79, "r²SCAN+rVV10": -6.08, "rev-vdW-DF2": -6.02, "r²SCAN+rVV10 with spin–orbit coupling": -6.06}, "static_screening_length_in_r²SCAN+rVV10_Å": 37.5, "carriers_trapped_by_the_perfect_sheet": {"about": "In the same cells and methods, the sheet with no defect was searched for a pair of holes or of electrons that traps itself, from joined atoms and broken bonds, and in HSE06 for a single carrier, from a few distortions. A positive depth means that they are lower trapped than in the band, and a negative one that the state is metastable. No barrier to trapping was calculated, and none of this was checked against a measurement.", "states": [{"carriers": "two electrons", "structure_in_HSE06": "One Ga lies 0.44 Å inwards and 0.91 Å sideways from a site of Ga, with 2 Ga at 2.42 and 2.65 Å and 2 Se at 2.49 Å. From it, that site's other neighbours are 1 Se at 3.48 Å. One Ga lies 0.45 Å inwards and 0.92 Å sideways from a site of Ga, with 2 Ga at 2.42 and 2.65 Å and 2 Se at 2.48 and 2.50 Å. From it, that site's other neighbours are 1 Se at 3.50 Å. Those two sites are 4.51 Å apart.", "transition": "(0/-2)", "below_the_conduction_band_eV": {"HSE06": -0.55, "screened hybrid": -0.11, "r²SCAN+rVV10": -0.57}}, {"carriers": "a hole", "structure_in_HSE06": "No bond is made or broken. The largest moment is 0.08 μB, on Se.", "transition": "(+1/0)", "above_the_valence_band_eV": {"HSE06": -0.27, "screened hybrid": 0.17}}, {"carriers": "two holes", "structure_in_HSE06": "Of the host's atoms, these have drawn apart: Ga–Ga from 2.46 to 4.26 Å.", "transition": "(+2/0)", "above_the_valence_band_eV": {"HSE06": -0.57, "screened hybrid": -0.21, "r²SCAN+rVV10": -0.91}}]}, "formation_energy_eV_per_formula_unit": {"HSE06": -1.42, "r²SCAN+rVV10": -1.26, "rev-vdW-DF2": -1.06}}, "formation_energy_when_neutral_eV": {"from graphite, H₂ gas and solid Se (P3_121)": {"HSE06": 3.16, "r²SCAN+rVV10": 2.94, "rev-vdW-DF2": 2.78, "r²SCAN+rVV10 in the large cell": 2.94}, "on the two limits": "They are lower bounds, since a guest's own compounds with the host's elements may form first, which can raise them by several eV.", "Ga-rich, with C from graphite and H from H₂ gas": {"HSE06": 1.74, "r²SCAN+rVV10": 1.68, "rev-vdW-DF2": 1.72}, "Se-rich, with C from graphite and H from H₂ gas": {"HSE06": 3.16, "r²SCAN+rVV10": 2.94, "rev-vdW-DF2": 2.78}}, "charge_with_the_Fermi_level_at_mid_gap": {"HSE06": "-1", "screened hybrid": "-1", "r²SCAN+rVV10": "-1", "rev-vdW-DF2": "-1"}, "charges_stable_within_the_gap": {"HSE06": [1, 0, -1], "screened hybrid": [1, 0, -1]}, "charge_transition_levels": [{"transition": "(+1/0)", "from_the_vacuum_eV": {"HSE06": -5.93, "screened hybrid": -6.13, "r²SCAN+rVV10": -6.22, "rev-vdW-DF2": -6.2, "r²SCAN+rVV10 with spin–orbit coupling": -6.22, "r²SCAN+rVV10 in the large cell": -6.24}, "above_the_valence_band_eV": {"HSE06": 0.38, "screened hybrid": 0.66, "r²SCAN+rVV10": -0.14, "rev-vdW-DF2": -0.19, "r²SCAN+rVV10 with spin–orbit coupling": -0.17, "r²SCAN+rVV10 in the large cell": -0.16}, "below_the_conduction_band_eV": {"HSE06": 2.46, "screened hybrid": 3.08, "r²SCAN+rVV10": 2.73, "rev-vdW-DF2": 2.05, "r²SCAN+rVV10 with spin–orbit coupling": 2.74, "r²SCAN+rVV10 in the large cell": 2.75}}, {"transition": "(0/-1)", "from_the_vacuum_eV": {"HSE06": -5.6, "screened hybrid": -5.63, "r²SCAN+rVV10": -5.53, "rev-vdW-DF2": -5.51, "r²SCAN+rVV10 with spin–orbit coupling": -5.52, "r²SCAN+rVV10 in the large cell": -5.53}, "above_the_valence_band_eV": {"HSE06": 0.71, "screened hybrid": 1.16, "r²SCAN+rVV10": 0.55, "rev-vdW-DF2": 0.51, "r²SCAN+rVV10 with spin–orbit coupling": 0.54, "r²SCAN+rVV10 in the large cell": 0.55}, "below_the_conduction_band_eV": {"HSE06": 2.14, "screened hybrid": 2.58, "r²SCAN+rVV10": 2.04, "rev-vdW-DF2": 1.35, "r²SCAN+rVV10 with spin–orbit coupling": 2.03, "r²SCAN+rVV10 in the large cell": 2.04}}], "agreement_of_the_methods": "HSE06, r²SCAN+rVV10 and rev-vdW-DF2 agree on the sign of the formation energy from the elements, and span 0.38 eV, or 12% of the largest. HSE06, screened hybrid, r²SCAN+rVV10 and rev-vdW-DF2 agree on its charge at mid-gap. From the vacuum, the 4 functionals' (+1/0) levels span 0.29 eV, or 10% of HSE06's gap. From the vacuum, the 4 functionals' (0/-1) levels span 0.12 eV, or 4% of HSE06's gap.", "states": [{"charge": 1, "method": "HSE06", "net_spin_μB": 0, "structure": "One C lies 0.37 Å inwards and 0.10 Å sideways from a site of Se, with 1 H at 1.10 Å and 3 Ga at 1.94 and 2.02 (×2) Å. One H lies 0.71 Å outwards and 0.32 Å sideways from a site of Se, with 1 C at 1.10 Å. Of the host's atoms, these have drawn apart: Ga–Ga from 2.46 to 4.22 Å.", "Bader_charges_e": ["C -1.18", "H +0.05"], "one_electron_levels_in_the_gap_eV": {"HSE06": ["2.24: empty, 62% on Ga, 35% on Se", "2.61: empty, 53% on Ga, 47% on Se", "2.71: empty, 51% on Ga, 45% on Se"], "r²SCAN+rVV10 with spin–orbit coupling": ["1.55 (×2): empty", "2.27 (×2): empty"]}, "charge_correction_eV": 0.75, "nearest_atoms": ["C -0.09 0.05 1.98", "H 0.09 -0.05 3.06", "Ga -1.77 1.02 1.99", "Ga -0.17 -1.82 1.25", "Ga 1.49 1.06 1.24", "Se 1.67 -3.11 2.33", "Se 3.53 0.11 2.33", "Se 1.70 3.31 2.35", "Se -2.01 -3.12 2.35", "Se -2.03 3.37 2.31", "Se -3.94 0.07 2.31"], "next_states_found": [{"higher_by_eV": {"HSE06": 0.51}, "net_spin_μB": 2, "structure": "One C lies 0.54 Å inwards and 0.05 Å sideways from a site of Se, with 1 H at 1.10 Å and 3 Ga at 1.98 (×2) and 2.01 Å. One H lies 0.56 Å outwards from a site of Se, with 1 C at 1.10 Å. Around a taken site of Se, Ga–Ga has closed from 3.78 to 3.29 Å."}]}, {"charge": 0, "method": "HSE06", "net_spin_μB": 1, "structure": "One C lies 0.50 Å inwards from a site of Se, with 1 H at 1.10 Å and 3 Ga at 1.98 and 2.00 (×2) Å. One H lies 0.59 Å outwards from a site of Se, with 1 C at 1.10 Å. Around a taken site of Se, Ga–Ga has closed from 3.78 to 3.29 Å (×2) and Ga–Ga has closed from 3.78 to 3.31 Å.", "largest_moments_μB": ["Ga 0.19", "Ga 0.16", "Se 0.12", "Se 0.09", "Se 0.09", "Se 0.08", "Se 0.08"], "Bader_charges_e": ["C -1.17", "H +0.04"], "one_electron_levels_in_the_gap_eV": {"HSE06": ["0.04 (×2): up, filled, 62% on Se, 36% on Ga", "0.06: up, filled, 61% on Se, 36% on Ga", "0.06 (×2): down, filled, 62% on Se, 36% on Ga", "0.78: down, empty, 49% on Se, 45% on Ga"], "r²SCAN+rVV10 with spin–orbit coupling": ["0.03 (×2): filled", "0.07 (×3): filled", "0.25: empty"]}, "nearest_atoms": ["C -0.02 -0.01 1.86", "H 0.02 0.01 2.96", "Ga 1.64 0.94 1.34", "Ga 0.00 -1.91 1.23", "Ga -1.65 0.96 1.23", "Se -1.84 3.21 2.35", "Se 1.86 -3.20 2.35", "Se -1.84 -3.20 2.35", "Se -3.69 0.01 2.35", "Se 3.73 0.01 2.24", "Se 1.87 3.22 2.24", "Ga 0.01 -2.21 -1.21", "Ga -1.91 1.11 -1.21"]}, {"charge": -1, "method": "HSE06", "net_spin_μB": 0, "structure": "One C lies 0.43 Å inwards from a site of Se, with 1 H at 1.09 Å and 3 Ga at 1.99 Å. One H lies 0.67 Å outwards from a site of Se, with 1 C at 1.09 Å. Around a taken site of Se, Ga–Ga has closed from 3.78 to 3.23 Å (×3).", "Bader_charges_e": ["C -1.17", "H +0.03"], "one_electron_levels_in_the_gap_eV": {"HSE06": ["0.14 (×3): filled, 60% on Se, 37% on Ga"], "r²SCAN+rVV10 with spin–orbit coupling": ["0.12 (×4): filled", "0.16 (×2): filled"]}, "charge_correction_eV": 0.72, "nearest_atoms": ["C 0.00 0.00 1.93", "H 0.00 0.00 3.03", "Ga -1.62 0.93 1.23", "Ga 0.00 -1.87 1.23", "Ga 1.62 0.94 1.24", "Se -1.85 3.20 2.34", "Se -3.70 0.00 2.34", "Se 1.85 -3.20 2.34", "Se 3.70 0.01 2.34", "Se 1.85 3.20 2.34", "Se -1.85 -3.20 2.34", "Ga 1.85 1.07 -1.22", "Ga 0.00 -2.13 -1.22", "Ga -1.84 1.07 -1.22"]}], "lowest_neutral_shapes_of_the_search": [{"method": "r²SCAN+rVV10, roughly, in the small cell", "above_the_lowest_eV": 0.0, "net_spin_μB": 1, "structure": "One C lies 0.51 Å inwards from a site of Se, with 1 H at 1.10 Å and 3 Ga at 1.99 Å. One H lies 0.59 Å outwards from a site of Se, with 1 C at 1.10 Å. Around a taken site of Se, Ga–Ga has closed from 3.75 to 3.26 Å (×2) and Ga–Ga has closed from 3.75 to 3.28 Å."}, {"method": "r²SCAN+rVV10, roughly, in the small cell", "above_the_lowest_eV": 1.01, "net_spin_μB": 1, "structure": "One C lies 1.03 Å inwards from a site of Se, with 1 H at 1.11 Å and 3 Ga at 1.95 and 2.01 (×2) Å. One H lies 2.14 Å inwards from a site of Se, with 1 C at 1.11 Å."}, {"method": "r²SCAN+rVV10, roughly, in the small cell", "above_the_lowest_eV": 1.94, "net_spin_μB": 1, "structure": "One Ga lies 0.44 Å inwards and 0.95 Å sideways from a site of Ga, with 1 Ga at 2.42 Å and 2 Se at 2.46 and 2.49 Å. One C lies 1.66 Å inwards and 0.82 Å sideways from a site of Se, with 1 H at 1.10 Å and 3 Ga at 1.90, 2.04 and 2.06 Å. One H lies 1.66 Å inwards and 0.76 Å sideways from a site of Se, with 1 C at 1.10 Å. Those two sites are 2.45 Å apart. Of the host's atoms, these have drawn apart: Ga–Ga from 2.43 to 3.05 Å. The sheet bends by 0.2 Å across the cell."}, {"method": "r²SCAN+rVV10, roughly, in the small cell", "above_the_lowest_eV": 2.03, "net_spin_μB": 1, "structure": "One Ga lies 1.21 Å outwards and 0.41 Å sideways from a site of Ga, with 1 H at 1.55 Å, 1 C at 1.98 Å and 2 Se at 2.52 Å. From it, that site's other neighbours are 1 Ga at 3.32 Å. One C lies 1.43 Å inwards and 0.54 Å sideways from a site of Se, with 4 Ga at 1.98, 2.03 (×2) and 2.07 Å. One H lies 1.54 Å outwards and 1.21 Å sideways from a site of Se, with 1 Ga at 1.55 Å. Around a taken site of Se, Ga–Ga has closed from 3.75 to 3.25 Å. Those two sites are 2.46 Å apart. The sheet bends by 0.2 Å across the cell."}], "run_times": ["r²SCAN+rVV10 single point in our DFT code (48 atoms): 17 s on 4 vCPUs (AMD EPYC).", "r²SCAN+rVV10 rough relaxations of the search, up to eight in turn, in our DFT code, 15 runs (49 atoms): 42 to 2,399 s each on 4 vCPUs (AMD EPYC 9755).", "relaxations with a learned potential, and not DFT (49 atoms): 6 s on one shared H100.", "relaxations with the learned potential PET-MAD, and not DFT (49 atoms): 101 s on 16 vCPUs (Intel Xeon).", "r²SCAN+rVV10 single point in our DFT code, 6 runs (144 to 145 atoms): 81 to 398 s each on 16 vCPUs (AMD EPYC, AMD EPYC 9755, Intel Xeon 6975P-C).", "r²SCAN+rVV10 relaxation in our DFT code, in which at least one calculation stopped for want of memory, 3 runs (145 atoms): 421 to 687 s each on 16 vCPUs (AMD EPYC 9755).", "r²SCAN+rVV10 relaxation in our DFT code, 7 runs (145 to 257 atoms): 20 to 42 s each on one H100.", "r²SCAN+rVV10 relaxation in our DFT code, 7 runs (145 atoms): 277 to 680 s each on 16 vCPUs (AMD EPYC 9755, Intel Xeon 6975P-C).", "HSE06 single point in our DFT code (144 atoms): 18 s on one H200.", "HSE06 relaxation in our DFT code, 13 runs (145 atoms): 18 to 75 s each on one H100.", "HSE06 search for a lower electronic state in our DFT code, 4 runs (145 atoms): 66 to 90 s each on one H100.", "r²SCAN+rVV10 search for a lower electronic state in our DFT code, 2 runs (145 atoms): 763 to 924 s each on 16 vCPUs (AMD EPYC 9755, Intel Xeon 6975P-C).", "screened hybrid single point in our DFT code (144 atoms): 58 s on one H200.", "screened hybrid single point with a search for a lower electronic state in our DFT code, 4 runs (145 atoms): 96 to 220 s each on one H100.", "rev-vdW-DF2 single point in our DFT code (144 atoms): 75 s on 16 vCPUs (AMD EPYC).", "rev-vdW-DF2 relaxation with a search for a lower electronic state in our DFT code, 4 runs (145 atoms): 256 to 802 s each on 16 vCPUs (AMD EPYC 9755, Intel Xeon 6975P-C).", "r²SCAN+rVV10 spin–orbit single point in our DFT code (144 atoms): 21 s on one H200.", "r²SCAN+rVV10 spin–orbit single point with a search for a lower electronic state in our DFT code, 4 runs (145 atoms): 21 to 62 s each on one H100.", "r²SCAN+rVV10 single point in our DFT code (256 atoms): 18 s on one H200.", "r²SCAN+rVV10 search for a lower electronic state in our DFT code, in which at least one calculation stopped for want of memory, 3 runs (145 atoms): 340 to 583 s each on 16 vCPUs (AMD EPYC 9755, Intel Xeon 6975P-C, Intel Xeon Platinum 8375C).", "r²SCAN+rVV10 search for a lower electronic state in our DFT code, 3 runs (145 atoms): 17 to 59 s each on one H100."]}